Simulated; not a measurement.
{"formula": "LaAu2", "space_group": "P6/mmm", "property": "pair of antisites", "of": {"defect": "Au and La on each other's sites", "ends_as": "another defect, in which an exchanged atom lies far from the site that it was given", "charge": 0}, "method": {"name": "r²SCAN supercell, relaxed in a fixed cell", "program": "dft", "known_error": "It wasn't checked against measurement; in our tests larger cells changed it by up to 0.52 eV, and may change it by more where the two atoms aren't neighbours or leave their sites."}, "notes": ["Two nearby atoms of unlike elements, from among Au and La, were exchanged in a supercell of 48 atoms that repeats every 9.5 Å, and all atoms were relaxed in the fixed cell.", "The values leave out spin–orbit coupling."], "structure": {"cell": {"a": 4.757, "c": 3.721}, "sites": [["La", "1a", 0, 0, 0], ["Au", "2d", "1/3", "2/3", 0.5]], "relaxed_in": "r²SCAN", "starting_structure": "a calculated one from the Materials Project"}, "values": {"energy_to_exchange_two_nearby_atoms_eV": 3.85}, "ground_state": {"method": "r²SCAN", "program": "dft", "energy_above_hull_meV_per_atom": 0, "magnetic_order": "none"}, "notes_on_the_results": {"notes": ["The cheapest pair that stays exchanged is Au–La (5.80 Å), whose exchange takes 3.85 eV.", "The exchanged La ends 1.4 Å from the site that it was given, so the energy is that of what the swap turns into, and not of a plain pair of antisites. The distances that shorten by 0.4 Å or more, to under 3.6 Å, are 1 Au–La from 3.72 to 2.99 Å, 3 Au–La from 4.62 to 3.28 Å and 5 Au–Au from 3.72 to 3.12 Å. In all, 1 La and 1 Au move by 0.7 to 1.4 Å.", "A learned potential (PET-OMat) gave DFT its first guesses, and found no other low minimum by pushing the atoms around this pair, leaving aside any in which it goes back. Also relaxed: Au–La (6.22 Å) from a pushed guess, 0.25 eV higher; Au–La (6.22 Å) from its first guess, 0.36 eV higher. That comparison is only on the relaxation's coarser k-points. Au–La (3.32 Å) doesn't count, since on relaxing one of the two atoms goes back to its own site. But the exchange of Au–La (3.32 Å) then leaves another defect, with an atom of Au 1.9 Å from the nearest Au site. That takes only about 1.9 eV, on the relaxation's k-points and with no further check, so the crystal may disorder more easily than its swap suggests.", "The remaining notes are on the crystal's structure and ground state.", "The crystal's relaxation began in space group Imma with 6 atoms in the primitive cell, and ended within 0.03 Å of the higher symmetry of space group P6/mmm."]}, "run_times": {"this_property": ["The learned potential PET-OMat, relaxations of a supercell with an antisite pair, 2 runs (48 atoms): 49 s (1 defect position) and 75 s (2 defect positions) on 16 vCPUs (AMD EPYC).", "r²SCAN relaxation in a fixed cell, 5 runs (48 atoms, 18 k-points): from 62 s (5 steps) to 4.5 min (10 steps) on 16 vCPUs (Intel Xeon), summing to 14 min.", "r²SCAN single point, 2 runs (3 atoms): 11 s (288 k-points) and 24 s (2,304 k-points) on 4 vCPUs (Intel Xeon).", "r²SCAN single point, 2 runs (48 atoms, 144 k-points): 1.7 to 3.7 min each on 16 vCPUs (Intel Xeon).", "Together these used 5.6 vCPU-hours.", "Its runs, timed or not, include those on the perfect crystal."]}}